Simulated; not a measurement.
{"formula": "RbF", "space_group": "Fm-3m", "property": "relaxed structure and ground state", "method": {"name": "LAK", "program": "VASP 6.6.1", "in_general": "The crystal is relaxed with density functional theory in VASP, a plane-wave PAW code, using LAK, a meta-GGA functional, with spin. DFT starts from a learned potential's guess (PET-MAD or PET-OMat) where that lies near the starting structure, and from the starting structure too where the guess goes far. A few collinear magnetic orders are tried wherever a moment survives, and the relaxation keeps the starting symmetry unless such an order lowers it. All this is at 0 K, for perfectly ordered crystals, without zero-point energy, spin–orbit coupling, a Hubbard U or long-range dispersion forces. VASP gives the energies, forces and stresses, and our own optimiser moves the atoms and the cell, with the stress corrected for the finite cutoff."}, "structure": {"cell": {"a": 5.597}, "sites": [["Rb", "4a", 0, 0, 0], ["F", "4b", 0.5, 0.5, 0.5]], "relaxed_in": "LAK", "starting_structure": "a measured one from the Crystallography Open Database", "before_relaxation": {"space_group": "Fm-3m", "cell": {"a": 5.64}, "sites": [["Rb", "4a", 0, 0, 0], ["F", "4b", 0.5, 0.5, 0.5]]}}, "values": {"volume_Å3_per_atom": 21.92, "density_g_per_cm3": 3.96, "formation_energy_eV_per_atom": -2.968, "band_gap_eV": 6.17, "least_direct_gap_eV": 6.3, "magnetic_order": "none"}, "measured": ["Measured at an unlisted temperature: a = 5.640 Å (Wyckoff, Crystal Structures, volume 1, 1963; COD 9008708). The relaxed volume is 2.3% smaller."], "notes_on_the_results": {"notes": ["Relaxed RbF: space group Fm-3m, 2 atoms in the primitive cell, 21.92 Å³ per atom, 3.96 g/cm³", "Neighbours: Rb has 6 F at 2.80 Å [RbF₆ octahedron]. F has 6 Rb at 2.80 Å. The shortest Rb–Rb distance is 3.96 Å.", "Formation energy: −2.968 eV per atom, from bcc Rb (space group Im-3m) and F₂ molecules.", "Magnetism: no moments survive from a start with parallel spins.", "Band gap (LAK): 6.17 eV, indirect, from X to Γ. The least direct gap is 6.30 eV, at Γ."]}, "run_times": {"this_calculation": ["VASP, LAK single point, 2 runs (2 atoms): 27 s (5×5×5 k-mesh, spin-polarised, light settings) and 29 s (432 k-points) on 4 vCPUs (AMD EPYC).", "The learned potential PET-OMat, finite-difference Hessian to precondition DFT's relaxation (2 atoms): 8 s on 4 vCPUs (AMD EPYC).", "VASP, LAK relaxation (2 atoms, 5×5×5 k-mesh, 3 steps): 65 s on 4 vCPUs (AMD EPYC).", "VASP, LAK single point with band energies (2 atoms, 6×6×6 k-mesh, bands at 80 k-points): 70 s on 4 vCPUs (AMD EPYC).", "Together these used 13 vCPU-minutes."]}}